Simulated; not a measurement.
{"formula": "Cd4Te3Se", "space_group": "Pmm2", "property": "point defect", "of": {"defect": "interstitial Se"}, "method": {"name": "r²SCAN+rVV10 supercell at one k-point, searched from several starting structures in PBEsol, corrected for its size, and set against HSE06's band edges", "program": "VASP 6.6.1, with our DFT code for the band edges and the permittivity, and pydefect 0.10.1 for the correction", "known_error": "This sort of defect wasn't checked systematically, but donors' levels deeper than 0.1 eV were 0.4 eV from measured ones on average, and anion vacancies' 0.6 eV; formation energies were 0.5 eV off for Schottky and Frenkel pairs, nearly all in halides, and a like calculation of neutral oxygen vacancies was 0.8 eV off."}, "notes": ["Charges from +2 to −2 were calculated, in a supercell of 48 atoms whose images lie 11.1 Å apart. There, at one mean-value k-point, away from Γ, VASP relaxed 16 defect structures with PBEsol, and then, with r²SCAN+rVV10, the best at each charge that the defect held. A relaxation stops, often at its first step in the second functional, once it is predicted to gain under 4 meV more in the first or 8 meV in the second, and that gain is counted. One that runs out of steps may have up to 50 meV left. The size correction (after Kumagai and Oba) uses a static permittivity of 10.4 to 10.5 by axis.", "The remaining notes are on the crystal's structure and ground state.", "Without spin–orbit coupling, a narrow gap in r²SCAN+rVV10 of a compound of Sb, Te, Hg or Tl can be too wide as well as too narrow.", "With spin–orbit coupling a gap in r²SCAN+rVV10 is usually too narrow, so it needn't be nearer the real one than the gap without."], "values": {"host_band_gap_eV": 1.39, "stable_charges": [1, 0], "transition_levels": [{"charges": "+1/0", "above_valence_band_eV": 0.03, "below_conduction_band_eV": 1.36}], "formation_energy_with_fermi_level_at_valence_band_top_eV": {"+2": 1.41, "+1": 1.4, "0": 1.43, "-1": 3.67, "-2": 4.96}, "formation_energy_with_fermi_level_in_mid_gap_eV": 1.43, "growth_for_these_energies": {"favours_the_defect": "most", "chemical_potentials_from_elements_at_0_K_eV": {"Se": -0.42}, "in_equilibrium_with": ["the phases into which the crystal would decompose, in its place", "elemental Te", "solid CdSe from the Materials Project", "solid CdTe from the Materials Project"]}, "opposite_growth": {"chemical_potentials_from_elements_at_0_K_eV": {"Se": -1.45}, "in_equilibrium_with": ["the phases into which the crystal would decompose, in its place", "elemental Cd", "solid CdSe from the Materials Project"], "adds_to_formation_energy_eV": 1.03}, "unpaired_electrons": {"+1": 1, "0": 0}}, "structure": {"cell": {"a": 4.538, "b": 9.084, "c": 6.394}, "sites": [["Cd", "1a", 0, 0, 0], ["Cd", "1b", 0, 0.5, 0.0353], ["Cd", "2h", 0.5, 0.2618, 0.5], ["Te", "1c", 0.5, 0, 0.2603], ["Te", "2g", 0, 0.2581, 0.7595], ["Se", "1d", 0.5, 0.5, 0.2581]], "relaxed_in": "r²SCAN+rVV10", "starting_structure": "a calculated one from the Materials Project"}, "ground_state": {"method": "r²SCAN+rVV10", "program": "our DFT code", "energy_above_hull_meV_per_atom": 8, "magnetic_order": "none"}, "notes_on_the_results": {"notes": ["Aligned by the mean electrostatic potential, HSE06's valence-band top lies 0.22 eV below r²SCAN+rVV10's, and its conduction-band bottom 0.20 eV above r²SCAN+rVV10's, whose gap is 0.97 eV with the supercell's settings. These values leave out spin–orbit coupling, which narrows the ground state's gap by 0.21 eV. Unless it is said below, a deep level stays put while those edges move, so its depth changes by that edge's shift.", "No negative state was found to be stable in the gap (though the crossing (0/−2) lies only 0.37 eV inside the conduction band).", "At a charge of 0, it has 1 Se at 2.38 Å and 2 Cd at 2.61 to 2.66 Å, and one Se atom has moved 1.3 Å away from it. At a charge of +1, with one unpaired electron and 71% of the atoms' spin on one Se and two Te, it has 2 Te at 2.58 to 3.08 Å and 2 Cd at 2.63 to 3.09 Å, and one Te atom has moved 0.7 Å away from it.", "At a charge of +2 it or the atoms near it can rearrange, but the best such structure that was found misses being stable by 0.01 eV where it comes nearest: it has 3 Te at 2.73 to 2.79 Å and 3 Cd at 2.95 to 3.12 Å.", "These energies put the crystal 8 meV per atom above its competing phases of other formulas, which is within the functional's error, so it is taken as level with them, which narrows the chemical potentials' range or fixes them. From its element at 0 K, whatever else that would form, it costs 0.42 eV less.", "The level (+1/0) lies inside r²SCAN's own valence band, and would leave the gap if it moved with that edge to HSE06's. The level (+1/0) lies so near the valence-band top that the charge +1 may not be stable. Each charge's spin was chosen at a k-point that splits degenerate levels, and in PBEsol unless another came close there, so a higher one may be the true one. Only its likeliest places were calculated, so a lower one may have been missed. Only the nearest neighbours are listed, so longer bonds may be left out."]}, "run_times": {"this_property": ["Our DFT code, r²SCAN single point, 2 runs (8 atoms): 12 s (36 k-points) and 19 s (140 k-points) on 4 vCPUs.", "Our DFT code, r²SCAN single point with band energies, 3 runs (8 atoms): from 8 s (36 k-points, bands at 4 k-points) to 22 s (36 k-points, bands at 78 k-points) on 4 vCPUs, summing to 50 s.", "Our DFT code, HSE06 single point with band energies (8 atoms, 72 k-points, bands at 1 k-point): 98 s on 16 vCPUs (AMD EPYC).", "Our DFT code, r²SCAN DFPT Γ-point phonons, permittivity and Born charges with their ground state (8 atoms, 96 k-points, 350-point k-mesh for the density and further k-points of its own for the field's response): 18 min on 4 vCPUs (Intel Xeon 6975P-C).", "pydefect, finite-size charge corrections, 15 runs: 1 to 4 s each on 4 vCPUs (AMD EPYC), summing to 36 s.", "Its runs, timed or not, include those on the perfect crystal, and any on an element, but not those behind its hull of competing phases."]}}